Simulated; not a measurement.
{"formula": "GeSe", "space_group": "Cmcm", "property": "electric field gradients and quadrupole couplings", "method": {"name": "r²SCAN+rVV10", "program": "dft", "known_error": "In our tests on 74 crystals, 83 quadrupole couplings of various elements lay typically 10% from the measured ones, and within 25% four times in five, though small ones can be far off."}, "notes": ["The gradients are for atoms at rest. Vzz is the tensor's principal value of largest size. A coupling is the size of eQVzz/h, for the isotope's tabulated quadrupole moment Q (Stone, IAEA, INDC(NDS)-0833, 2021)."], "caution": "The crystal's structure or ground state is in some doubt; see the notes after the results.", "values": {"sites": {"Ge": {"Vzz_1e21_V_per_m2": -9.29, "asymmetry": 0.02, "Vzz_axis": "along b (towards a neighbouring Se)", "isotope": "73Ge", "quadrupole_coupling_size_MHz": 44.0, "highest_NQR_line_MHz": 7.34}, "Se": {"Vzz_1e21_V_per_m2": -0.32, "asymmetry": 0.19}}}, "structure": {"cell": {"a": 4.004, "b": 11.298, "c": 4.017}, "sites": [["Ge", "4c", 0, 0.1398, 0.25], ["Se", "4c", 0, 0.3602, 0.25]], "relaxed_in": "r²SCAN+rVV10", "starting_structure": "a calculated one from the Open Quantum Materials Database"}, "ground_state": {"method": "r²SCAN+rVV10", "program": "dft", "energy_above_hull_meV_per_atom": 79, "magnetic_order": "none"}, "notes_on_the_results": {"notes": ["By Löwdin's projections, Ge's p orbital along the axis of Vzz holds 0.70 electrons, and the two across it 0.62 each on average. These counts move charge from anions to cations, so they compare only between sites with like neighbours, and to about 0.03 electron. In our tests an imbalance of under 0.2 electron followed the gradient poorly.", "The remaining notes are on the crystal's structure and ground state.", "The crystal lies 79 meV per atom above another structure of this formula, one from Alexandria in space group R-3m.", "Another structure of this formula, a measured one (COD 1528768) in space group Pnma, lies 50 meV per atom below the crystal.", "At its size, the gap in r²SCAN+rVV10 is typically 20 to 40% too narrow, by our tests, and can be under half the real one."]}, "run_times": {"this_property": ["r²SCAN+rVV10 single point with electric field gradients (4 atoms, 400 k-points): 9 s on 4 vCPUs (AMD EPYC).", "r²SCAN+rVV10 single point (4 atoms, 400 k-points): 10 s on 4 vCPUs (AMD EPYC).", "Together these used 76 vCPU-seconds."]}}